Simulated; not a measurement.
{"series": "Core levels after adsorption of SiH2(NHtBu)2 on the close-packed faces of bare metals", "what_changes": "the metal", "about": "These values are gathered from the members' own records, and the series may have further members that aren't given here. A pair of members is compared in the methods that have both. The methods disagree on it if two put it in opposite orders, each by more than any stated margin, and it's otherwise too close to tell if one is within that margin. Signs are counted likewise. A percentage is null where the mean size is within the margin. Agreement between methods doesn't show that they're right.", "quantities": [{"quantity": "Si 2p3/2 binding energy from the Fermi level, in eV", "methods_and_checks": ["Plane-wave PAW DFT in VASP 6.6.1, as the difference of total energies with and without a core hole, corrected on a surface for the hole's periodic images. Each functional takes the same structure, which r²SCAN+rVV10 in our DFT code relaxed, mostly from a learned potential's proposal. Each element's binding energies are tied to one measured line, so the functionals' agreement on their size shows little, and it's their changes between members that test them. The runs have a frozen core, and on our test molecules r²SCAN's 2p shifts of Al, Si, P and S were on average 6 to 7% larger than all-electron PySCF's, by up to 0.6 eV, and some metals' were off by as large a share or more. A small shift whose initial- and final-state parts nearly cancel can be off by a larger one. A member with unlike atoms of an element gives the sort that its note names. Unless the quantity names an element, that atom can be of another element from one member to the next, as the one that binds comes first. Outside metals each face has its own zero, its vacuum level, so a change of binding energy between faces includes that of their potentials, and spectra wouldn't show it as it stands. Members can differ in their site and coverage, and their own records have the known errors."], "members": [{"member": "bare Cu(111)", "note": "2p3/2 of Si in SiH2(NHtBu)2, bonded to 2 H and 2 N, and to 2 Cu of the surface; its sort is unchecked against measurements", "r²SCAN": 100.88, "RPBE": 100.86, "PBEsol": 100.83}, {"member": "bare Mo(110)", "note": "2p3/2 of Si in SiH2(NHtBu)2, bonded to 2 H and 2 N, and to 4 Mo of the surface; its sort is unchecked against measurements", "r²SCAN": 100.82, "RPBE": 100.8, "PBEsol": 100.78}, {"member": "bare Ru(0001)", "note": "2p3/2 of Si in SiH2(NHtBu)2, bonded to 2 H and 2 N; its sort is unchecked against measurements", "r²SCAN": 101.08, "RPBE": 101.06, "PBEsol": 100.89}], "agreement": {"margin": 0.1, "all methods": {"on_each_member's_sign": {"agree": 3, "disagree": 0}, "on_each_pair's_order": {"agree": 1, "disagree": 0, "too_close_to_tell": 2}}, "RPBE against r²SCAN": {"on_each_member's_sign": {"agree": 3, "disagree": 0}, "on_each_pair's_order": {"agree": 2, "disagree": 0, "too_close_to_tell": 1}, "mean_difference": -0.02, "mean_absolute_difference_as_percent_of_the_mean_size": 0.0, "mean_absolute_difference_in_changes_between_members_as_percent_of_their_mean_size": 0.0}, "PBEsol against r²SCAN": {"on_each_member's_sign": {"agree": 3, "disagree": 0}, "on_each_pair's_order": {"agree": 1, "disagree": 0, "too_close_to_tell": 2}, "mean_difference": -0.0933, "mean_absolute_difference_as_percent_of_the_mean_size": 0.1, "mean_absolute_difference_in_changes_between_members_as_percent_of_their_mean_size": 57.7}}}, {"quantity": "shift from free SiH2(NHtBu)2's Si bonded to 2 H and 2 N, in eV", "methods_and_checks": ["Plane-wave PAW DFT in VASP 6.6.1, as the difference of total energies with and without a core hole, corrected on a surface for the hole's periodic images. Each functional takes the same structure, which r²SCAN+rVV10 in our DFT code relaxed, mostly from a learned potential's proposal. Each element's binding energies are tied to one measured line, so the functionals' agreement on their size shows little, and it's their changes between members that test them. The runs have a frozen core, and on our test molecules r²SCAN's 2p shifts of Al, Si, P and S were on average 6 to 7% larger than all-electron PySCF's, by up to 0.6 eV, and some metals' were off by as large a share or more. A small shift whose initial- and final-state parts nearly cancel can be off by a larger one. A member with unlike atoms of an element gives the sort that its note names. Unless the quantity names an element, that atom can be of another element from one member to the next, as the one that binds comes first. Outside metals each face has its own zero, its vacuum level, so a change of binding energy between faces includes that of their potentials, and spectra wouldn't show it as it stands. Members can differ in their site and coverage, and their own records have the known errors."], "members": [{"member": "bare Cu(111)", "note": "2p3/2 of Si in SiH2(NHtBu)2, bonded to 2 H and 2 N, and to 2 Cu of the surface; counted from free SiH2(NHtBu)2's Si bonded to 2 H and 2 N; its sort is unchecked against measurements", "r²SCAN": -0.54, "RPBE": -0.69, "PBEsol": -0.46}, {"member": "bare Mo(110)", "note": "2p3/2 of Si in SiH2(NHtBu)2, bonded to 2 H and 2 N, and to 4 Mo of the surface; counted from free SiH2(NHtBu)2's Si bonded to 2 H and 2 N; its sort is unchecked against measurements", "r²SCAN": -0.82, "RPBE": -0.92, "PBEsol": -0.69}, {"member": "bare Ru(0001)", "note": "2p3/2 of Si in SiH2(NHtBu)2, bonded to 2 H and 2 N; counted from free SiH2(NHtBu)2's Si bonded to 2 H and 2 N; its sort is unchecked against measurements", "r²SCAN": -0.14, "RPBE": -0.24, "PBEsol": -0.15}], "agreement": {"margin": 0.1, "all methods": {"on_each_member's_sign": {"agree": 3, "disagree": 0}, "on_each_pair's_order": {"agree": 3, "disagree": 0}}, "RPBE against r²SCAN": {"on_each_member's_sign": {"agree": 3, "disagree": 0}, "on_each_pair's_order": {"agree": 3, "disagree": 0}, "mean_difference": -0.117, "mean_absolute_difference_as_percent_of_the_mean_size": 23.3, "mean_absolute_difference_in_changes_between_members_as_percent_of_their_mean_size": 7.4}, "PBEsol against r²SCAN": {"on_each_member's_sign": {"agree": 3, "disagree": 0}, "on_each_pair's_order": {"agree": 3, "disagree": 0}, "mean_difference": 0.0667, "mean_absolute_difference_as_percent_of_the_mean_size": 14.7, "mean_absolute_difference_in_changes_between_members_as_percent_of_their_mean_size": 20.6}}}, {"quantity": "N 1s binding energy from the Fermi level, in eV", "methods_and_checks": ["Plane-wave PAW DFT in VASP 6.6.1, as the difference of total energies with and without a core hole, corrected on a surface for the hole's periodic images. Each functional takes the same structure, which r²SCAN+rVV10 in our DFT code relaxed, mostly from a learned potential's proposal. Each element's binding energies are tied to one measured line, so the functionals' agreement on their size shows little, and it's their changes between members that test them. The runs have a frozen core, and on our test molecules r²SCAN's 2p shifts of Al, Si, P and S were on average 6 to 7% larger than all-electron PySCF's, by up to 0.6 eV, and some metals' were off by as large a share or more. A small shift whose initial- and final-state parts nearly cancel can be off by a larger one. A member with unlike atoms of an element gives the sort that its note names. Unless the quantity names an element, that atom can be of another element from one member to the next, as the one that binds comes first. Outside metals each face has its own zero, its vacuum level, so a change of binding energy between faces includes that of their potentials, and spectra wouldn't show it as it stands. Members can differ in their site and coverage, and their own records have the known errors."], "members": [{"member": "bare Cu(111)", "note": "1s of N in SiH2(NHtBu)2, bonded to H, C and Si, and to Cu of the surface; its sort is unchecked against measurements", "r²SCAN": 398.53, "RPBE": 398.56, "PBEsol": 398.61}, {"member": "bare Mo(110)", "note": "1s of N in SiH2(NHtBu)2, bonded to H, C and Si, and to Mo of the surface; its sort is unchecked against measurements", "r²SCAN": 398.78, "RPBE": 398.78, "PBEsol": 398.87}, {"member": "bare Ru(0001)", "note": "1s of N in SiH2(NHtBu)2, bonded to H, C and Si; its sort is unchecked against measurements", "r²SCAN": 398.07, "RPBE": 398.08, "PBEsol": 398.04}], "agreement": {"margin": 0.1, "all methods": {"on_each_member's_sign": {"agree": 3, "disagree": 0}, "on_each_pair's_order": {"agree": 3, "disagree": 0}}, "RPBE against r²SCAN": {"on_each_member's_sign": {"agree": 3, "disagree": 0}, "on_each_pair's_order": {"agree": 3, "disagree": 0}, "mean_difference": 0.0133, "mean_absolute_difference_as_percent_of_the_mean_size": 0.0, "mean_absolute_difference_in_changes_between_members_as_percent_of_their_mean_size": 4.2}, "PBEsol against r²SCAN": {"on_each_member's_sign": {"agree": 3, "disagree": 0}, "on_each_pair's_order": {"agree": 3, "disagree": 0}, "mean_difference": 0.0467, "mean_absolute_difference_as_percent_of_the_mean_size": 0.0, "mean_absolute_difference_in_changes_between_members_as_percent_of_their_mean_size": 16.9}}}, {"quantity": "shift from free SiH2(NHtBu)2's N bonded to H, C and Si, in eV", "methods_and_checks": ["Plane-wave PAW DFT in VASP 6.6.1, as the difference of total energies with and without a core hole, corrected on a surface for the hole's periodic images. Each functional takes the same structure, which r²SCAN+rVV10 in our DFT code relaxed, mostly from a learned potential's proposal. Each element's binding energies are tied to one measured line, so the functionals' agreement on their size shows little, and it's their changes between members that test them. The runs have a frozen core, and on our test molecules r²SCAN's 2p shifts of Al, Si, P and S were on average 6 to 7% larger than all-electron PySCF's, by up to 0.6 eV, and some metals' were off by as large a share or more. A small shift whose initial- and final-state parts nearly cancel can be off by a larger one. A member with unlike atoms of an element gives the sort that its note names. Unless the quantity names an element, that atom can be of another element from one member to the next, as the one that binds comes first. Outside metals each face has its own zero, its vacuum level, so a change of binding energy between faces includes that of their potentials, and spectra wouldn't show it as it stands. Members can differ in their site and coverage, and their own records have the known errors."], "members": [{"member": "bare Cu(111)", "note": "1s of N in SiH2(NHtBu)2, bonded to H, C and Si, and to Cu of the surface; counted from free SiH2(NHtBu)2's N bonded to H, C and Si; its sort is unchecked against measurements", "r²SCAN": -0.16, "RPBE": -0.3, "PBEsol": -0.12}, {"member": "bare Mo(110)", "note": "1s of N in SiH2(NHtBu)2, bonded to H, C and Si, and to Mo of the surface; counted from free SiH2(NHtBu)2's N bonded to H, C and Si; its sort is unchecked against measurements", "r²SCAN": -0.15, "RPBE": -0.26, "PBEsol": -0.06}, {"member": "bare Ru(0001)", "note": "1s of N in SiH2(NHtBu)2, bonded to H, C and Si; counted from free SiH2(NHtBu)2's N bonded to H, C and Si; its sort is unchecked against measurements", "r²SCAN": -0.44, "RPBE": -0.54, "PBEsol": -0.45}], "agreement": {"margin": 0.1, "all methods": {"on_each_member's_sign": {"agree": 2, "disagree": 0, "too_close_to_tell": 1}, "on_each_pair's_order": {"agree": 2, "disagree": 0, "too_close_to_tell": 1}}, "RPBE against r²SCAN": {"on_each_member's_sign": {"agree": 3, "disagree": 0}, "on_each_pair's_order": {"agree": 2, "disagree": 0, "too_close_to_tell": 1}, "mean_difference": -0.117, "mean_absolute_difference_as_percent_of_the_mean_size": 46.7, "mean_absolute_difference_in_changes_between_members_as_percent_of_their_mean_size": 13.8}, "PBEsol against r²SCAN": {"on_each_member's_sign": {"agree": 2, "disagree": 0, "too_close_to_tell": 1}, "on_each_pair's_order": {"agree": 2, "disagree": 0, "too_close_to_tell": 1}, "mean_difference": 0.04, "mean_absolute_difference_as_percent_of_the_mean_size": 18.7, "mean_absolute_difference_in_changes_between_members_as_percent_of_their_mean_size": 34.5}}}, {"quantity": "C 1s binding energy from the Fermi level, in eV", "methods_and_checks": ["Plane-wave PAW DFT in VASP 6.6.1, as the difference of total energies with and without a core hole, corrected on a surface for the hole's periodic images. Each functional takes the same structure, which r²SCAN+rVV10 in our DFT code relaxed, mostly from a learned potential's proposal. Each element's binding energies are tied to one measured line, so the functionals' agreement on their size shows little, and it's their changes between members that test them. The runs have a frozen core, and on our test molecules r²SCAN's 2p shifts of Al, Si, P and S were on average 6 to 7% larger than all-electron PySCF's, by up to 0.6 eV, and some metals' were off by as large a share or more. A small shift whose initial- and final-state parts nearly cancel can be off by a larger one. A member with unlike atoms of an element gives the sort that its note names. Unless the quantity names an element, that atom can be of another element from one member to the next, as the one that binds comes first. Outside metals each face has its own zero, its vacuum level, so a change of binding energy between faces includes that of their potentials, and spectra wouldn't show it as it stands. Members can differ in their site and coverage, and their own records have the known errors."], "members": [{"member": "bare Cu(111)", "note": "1s of C in SiH2(NHtBu)2, bonded to N and 3 C; its own record has a doubt; its sort is unchecked against measurements", "r²SCAN": 286.35, "RPBE": 286.37, "PBEsol": 286.37}, {"member": "bare Mo(110)", "note": "1s of C in SiH2(NHtBu)2, bonded to N and 3 C; its sort is unchecked against measurements", "r²SCAN": 286.48, "RPBE": 286.47, "PBEsol": 286.51}, {"member": "bare Ru(0001)", "note": "1s of C in SiH2(NHtBu)2, bonded to N and 3 C; its sort is unchecked against measurements", "r²SCAN": 285.96, "RPBE": 285.96, "PBEsol": 285.93}], "agreement": {"margin": 0.1, "all methods": {"on_each_member's_sign": {"agree": 3, "disagree": 0}, "on_each_pair's_order": {"agree": 2, "disagree": 0, "too_close_to_tell": 1}}, "RPBE against r²SCAN": {"on_each_member's_sign": {"agree": 3, "disagree": 0}, "on_each_pair's_order": {"agree": 2, "disagree": 0, "too_close_to_tell": 1}, "mean_difference": 0.00333, "mean_absolute_difference_as_percent_of_the_mean_size": 0.0, "mean_absolute_difference_in_changes_between_members_as_percent_of_their_mean_size": 5.8}, "PBEsol against r²SCAN": {"on_each_member's_sign": {"agree": 3, "disagree": 0}, "on_each_pair's_order": {"agree": 3, "disagree": 0}, "mean_difference": 0.00667, "mean_absolute_difference_as_percent_of_the_mean_size": 0.0, "mean_absolute_difference_in_changes_between_members_as_percent_of_their_mean_size": 11.5}}}, {"quantity": "shift from free SiH2(NHtBu)2's C bonded to N and 3 C, in eV", "methods_and_checks": ["Plane-wave PAW DFT in VASP 6.6.1, as the difference of total energies with and without a core hole, corrected on a surface for the hole's periodic images. Each functional takes the same structure, which r²SCAN+rVV10 in our DFT code relaxed, mostly from a learned potential's proposal. Each element's binding energies are tied to one measured line, so the functionals' agreement on their size shows little, and it's their changes between members that test them. The runs have a frozen core, and on our test molecules r²SCAN's 2p shifts of Al, Si, P and S were on average 6 to 7% larger than all-electron PySCF's, by up to 0.6 eV, and some metals' were off by as large a share or more. A small shift whose initial- and final-state parts nearly cancel can be off by a larger one. A member with unlike atoms of an element gives the sort that its note names. Unless the quantity names an element, that atom can be of another element from one member to the next, as the one that binds comes first. Outside metals each face has its own zero, its vacuum level, so a change of binding energy between faces includes that of their potentials, and spectra wouldn't show it as it stands. Members can differ in their site and coverage, and their own records have the known errors."], "members": [{"member": "bare Cu(111)", "note": "1s of C in SiH2(NHtBu)2, bonded to N and 3 C; counted from free SiH2(NHtBu)2's C bonded to N and 3 C; its own record has a doubt; its sort is unchecked against measurements", "r²SCAN": -0.21, "RPBE": -0.35, "PBEsol": -0.22}, {"member": "bare Mo(110)", "note": "1s of C in SiH2(NHtBu)2, bonded to N and 3 C; counted from free SiH2(NHtBu)2's C bonded to N and 3 C; its sort is unchecked against measurements", "r²SCAN": -0.29, "RPBE": -0.42, "PBEsol": -0.26}, {"member": "bare Ru(0001)", "note": "1s of C in SiH2(NHtBu)2, bonded to N and 3 C; counted from free SiH2(NHtBu)2's C bonded to N and 3 C; its sort is unchecked against measurements", "r²SCAN": -0.4, "RPBE": -0.51, "PBEsol": -0.41}], "agreement": {"margin": 0.1, "all methods": {"on_each_member's_sign": {"agree": 3, "disagree": 0}, "on_each_pair's_order": {"agree": 1, "disagree": 0, "too_close_to_tell": 2}}, "RPBE against r²SCAN": {"on_each_member's_sign": {"agree": 3, "disagree": 0}, "on_each_pair's_order": {"agree": 1, "disagree": 0, "too_close_to_tell": 2}, "mean_difference": -0.127, "mean_absolute_difference_as_percent_of_the_mean_size": 42.2, "mean_absolute_difference_in_changes_between_members_as_percent_of_their_mean_size": 15.8}, "PBEsol against r²SCAN": {"on_each_member's_sign": {"agree": 3, "disagree": 0}, "on_each_pair's_order": {"agree": 2, "disagree": 0, "too_close_to_tell": 1}, "mean_difference": 0.00333, "mean_absolute_difference_as_percent_of_the_mean_size": 5.6, "mean_absolute_difference_in_changes_between_members_as_percent_of_their_mean_size": 21.1}}}, {"quantity": "shift from free SiH2(NHtBu)2's C bonded to 3 H and C, in eV", "methods_and_checks": ["Plane-wave PAW DFT in VASP 6.6.1, as the difference of total energies with and without a core hole, corrected on a surface for the hole's periodic images. Each functional takes the same structure, which r²SCAN+rVV10 in our DFT code relaxed, mostly from a learned potential's proposal. Each element's binding energies are tied to one measured line, so the functionals' agreement on their size shows little, and it's their changes between members that test them. The runs have a frozen core, and on our test molecules r²SCAN's 2p shifts of Al, Si, P and S were on average 6 to 7% larger than all-electron PySCF's, by up to 0.6 eV, and some metals' were off by as large a share or more. A small shift whose initial- and final-state parts nearly cancel can be off by a larger one. A member with unlike atoms of an element gives the sort that its note names. Unless the quantity names an element, that atom can be of another element from one member to the next, as the one that binds comes first. Outside metals each face has its own zero, its vacuum level, so a change of binding energy between faces includes that of their potentials, and spectra wouldn't show it as it stands. Members can differ in their site and coverage, and their own records have the known errors."], "members": [{"member": "bare Cu(111)", "note": "1s of C in SiH2(NHtBu)2, bonded to 3 H and C; counted from free SiH2(NHtBu)2's C bonded to 3 H and C; its own record has a doubt; its sort is unchecked against measurements. With a hole in every cell the work function is under 2 eV, so the species probably draws too many electrons.", "r²SCAN": 0.11, "RPBE": -0.02, "PBEsol": 0.13}, {"member": "bare Mo(110)", "note": "1s of C in SiH2(NHtBu)2, bonded to 3 H and C; counted from free SiH2(NHtBu)2's C bonded to 3 H and C; its sort is unchecked against measurements", "r²SCAN": -0.87, "RPBE": -1.0, "PBEsol": -0.83}, {"member": "bare Ru(0001)", "note": "1s of C in SiH2(NHtBu)2, bonded to 3 H and C; counted from free SiH2(NHtBu)2's C bonded to 3 H and C; its sort is unchecked against measurements", "r²SCAN": -0.4, "RPBE": -0.51, "PBEsol": -0.4}], "agreement": {"margin": 0.1, "all methods": {"on_each_member's_sign": {"agree": 2, "disagree": 0, "too_close_to_tell": 1}, "on_each_pair's_order": {"agree": 3, "disagree": 0}}, "RPBE against r²SCAN": {"on_each_member's_sign": {"agree": 2, "disagree": 0, "too_close_to_tell": 1}, "on_each_pair's_order": {"agree": 3, "disagree": 0}, "mean_difference": -0.123, "mean_absolute_difference_as_percent_of_the_mean_size": 26.8, "mean_absolute_difference_in_changes_between_members_as_percent_of_their_mean_size": 2.0}, "PBEsol against r²SCAN": {"on_each_member's_sign": {"agree": 3, "disagree": 0}, "on_each_pair's_order": {"agree": 3, "disagree": 0}, "mean_difference": 0.02, "mean_absolute_difference_as_percent_of_the_mean_size": 4.3, "mean_absolute_difference_in_changes_between_members_as_percent_of_their_mean_size": 4.1}}}, {"quantity": "shift from the substrate's own line, of a surface atom that the species has changed, in eV", "methods_and_checks": ["Plane-wave PAW DFT in VASP 6.6.1, as the difference of total energies with and without a core hole, corrected on a surface for the hole's periodic images. Each functional takes the same structure, which r²SCAN+rVV10 in our DFT code relaxed, mostly from a learned potential's proposal. Each element's binding energies are tied to one measured line, so the functionals' agreement on their size shows little, and it's their changes between members that test them. The runs have a frozen core, and on our test molecules r²SCAN's 2p shifts of Al, Si, P and S were on average 6 to 7% larger than all-electron PySCF's, by up to 0.6 eV, and some metals' were off by as large a share or more. A small shift whose initial- and final-state parts nearly cancel can be off by a larger one. A member with unlike atoms of an element gives the sort that its note names. Unless the quantity names an element, that atom can be of another element from one member to the next, as the one that binds comes first. Outside metals each face has its own zero, its vacuum level, so a change of binding energy between faces includes that of their potentials, and spectra wouldn't show it as it stands. Members can differ in their site and coverage, and their own records have the known errors."], "members": [{"member": "bare Cu(111)", "note": "2p3/2 of surface Cu bonded to 9 Cu, and to N of the species; its sort is unchecked against measurements", "r²SCAN": -0.22, "RPBE": -0.23, "PBEsol": -0.22}, {"member": "bare Mo(110)", "note": "3d5/2 of surface Mo bonded to H and 10 Mo, and to Si of the species; its sort is unchecked against measurements", "r²SCAN": -0.35, "RPBE": -0.34, "PBEsol": -0.35}, {"member": "bare Ru(0001)", "note": "3d5/2 of surface Ru bonded to H and 9 Ru; its sort is unchecked against measurements", "r²SCAN": -0.34, "RPBE": -0.34, "PBEsol": -0.3}], "agreement": {"margin": 0.1, "all methods": {"on_each_member's_sign": {"agree": 3, "disagree": 0}, "on_each_pair's_order": {"agree": 1, "disagree": 0, "too_close_to_tell": 2}}, "RPBE against r²SCAN": {"on_each_member's_sign": {"agree": 3, "disagree": 0}, "on_each_pair's_order": {"agree": 2, "disagree": 0, "too_close_to_tell": 1}, "mean_difference": 0.0, "mean_absolute_difference_as_percent_of_the_mean_size": 2.2, "mean_absolute_difference_in_changes_between_members_as_percent_of_their_mean_size": null}, "PBEsol against r²SCAN": {"on_each_member's_sign": {"agree": 3, "disagree": 0}, "on_each_pair's_order": {"agree": 1, "disagree": 0, "too_close_to_tell": 2}, "mean_difference": 0.0133, "mean_absolute_difference_as_percent_of_the_mean_size": 4.4, "mean_absolute_difference_in_changes_between_members_as_percent_of_their_mean_size": null}}}]}